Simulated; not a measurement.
{"formula": "Y2PdAu", "space_group": "P4/mmm", "property": "orbital make-up of the electronic states", "method": {"name": "r²SCAN, with Löwdin's projections of the states", "program": "our DFT code", "known_error": "In our tests on 61 crystals, our DFT code and VASP agreed within 0.05 eV on a centre and 1 point on a share nine times in ten, but another choice of orbitals often changes a share by 10 to 60% of itself, and typically moves a centre by 0.1 eV, or by 0.3 for an early metal's d and 0.7 for a metal's p."}, "notes": ["Our DFT code projects the states on free atoms' orbitals, made orthogonal by Löwdin's method, and our own script averages over energy, so counts and shares are approximate.", "A shell's centre is the mean energy of the middle 80% of its filled states, over all its element's atoms, and its marks are the means around their 10% and 90% points. Its count includes its share of the bonds, so a formally empty shell has one too.", "Energies are from the Fermi level, and states are counted down to −12 eV, or −17 for Y 4d. A shell may have gaps between its marks, so its centre is a mean and needn't be a level. Weight in a distant band can pull a mark far out, and the centre too.", "Densities of states are of both spins, and are converged to about 5%, except beside narrow peaks and in dips. Those at the Fermi level are averaged over about 0.1 eV, so beside a steep edge they take in its tail.", "The rest of the states lies in shells that aren't named, such as most elements' outer s, or in no orbital, as between the atoms. Most metals' empty p shells aren't projected on, so their neighbours' counts and shares take in part of that weight.", "The d shell of Y is wide enough to take in part of the neighbours' states, so its weight in the filled states and at the Fermi level can be too high.", "These states are calculated without spin–orbit coupling, which would split Au 5d."], "caution": "The crystal's structure or ground state is in some doubt; see the notes after the results.", "values": {"filled_shells": {"Y 4d": {"electrons_per_atom": 2.0, "centre_eV": -2.46, "lower_mark_eV": -5.4, "upper_mark_eV": -0.3}, "Pd 4d": {"electrons_per_atom": 9.3, "centre_eV": -3.21, "lower_mark_eV": -3.9, "upper_mark_eV": -2.4}, "Au 5d": {"electrons_per_atom": 9.6, "centre_eV": -5.21, "lower_mark_eV": -5.6, "upper_mark_eV": -4.3}}, "states_at_the_fermi_level_per_eV_per_atom": 0.65, "mean_states_per_eV_per_atom_in_ranges_from_the_fermi_level": {"−1.5 to 0 eV": 0.49, "−0.3 to 0 eV": 0.64, "0 to 0.3 eV": 0.6, "0 to 1.5 eV": 0.86}, "shares_at_the_fermi_level_percent": {"Y 4d": 57, "Pd 4d": 8, "Au 5d": 4, "the rest": 31}, "states_at_the_fermi_level_per_eV_per_atom_of_its_element": {"Y 4d": 0.75, "Pd 4d": 0.2, "Au 5d": 0.11}}, "structure": {"cell": {"a": 5.003, "c": 3.556}, "sites": [["Y", "2e", 0, 0.5, 0.5], ["Pd", "1a", 0, 0, 0], ["Au", "1c", 0.5, 0.5, 0]], "relaxed_in": "r²SCAN", "starting_structure": "a calculated one from the Alexandria database"}, "ground_state": {"method": "r²SCAN", "program": "our DFT code", "energy_above_hull_meV_per_atom": 48, "magnetic_order": "none"}, "notes_on_the_results": {"notes": ["Within 1.5 eV of the Fermi level the density of states, per eV and atom and averaged over about 0.1 eV, is highest (1.68) at +1.15 eV. It stays above half of that from +0.73 to +1.28 eV. Within 1.5 eV of the Fermi level it is lowest (0.30) at the lower end of that range.", "The remaining notes are on the crystal's structure and ground state.", "The crystal lies 48 meV per atom above another structure of this formula, one from Alexandria in space group P2_1/m."]}, "run_times": {"this_property": ["Our DFT code, r²SCAN single point with density of states (4 atoms, 490 k-points, 3,042-point k-mesh for the density of states): 30 s on 4 vCPUs (Intel Xeon)."]}}